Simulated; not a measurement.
{"molecule": "HfO", "what": "How hafnium monoxide ionises, takes up an electron and breaks into ions, in the gas", "formula": "HfO", "about": "Each species is calculated as one molecule in vacuum, in its lowest form found. Molecules are chosen to fill series, and some have never been made.", "series": ["The ions of MO, in the gas", "The ions of Hf(O)Hₙ, in the gas", "The ions of HfOFₙ, in the gas", "The ions of HfOClₙ, in the gas", "The ions of HfOBrₙ, in the gas", "The ions of HfOIₙ, in the gas", "The ions of HfO(OH)ₙ, in the gas", "Ions by the loss of O from MO, in the gas", "Ions by the loss of O from Hf(O)Hₙ, in the gas", "Ions by the loss of O from HfOFₙ, in the gas", "Ions by the loss of O from HfOClₙ, in the gas", "Ions by the loss of O from HfOBrₙ, in the gas", "Ions by the loss of O from HfOIₙ, in the gas", "Ions by the loss of O from HfO(OH)ₙ, in the gas"], "method": {"program": "PySCF 2.15.1, with density fitting. Our own code converges most of its orbitals, by direct minimisation, moves the atoms, and does some of its sums in a faster order.", "structures": "Relaxed in ωB97X-D3(BJ) and def2-TZVP (def2-SVP on C and H past 12 atoms), with core potentials beyond Kr, and with diffuse s and p functions for an anion. Differences of its forces gave the harmonic vibrations. Hirshfeld's charges and spins rest on spherical, spin-restricted Hartree–Fock atoms in their ground configurations, with fractional fillings.", "search": "A neutral's shapes, conformers and spins were searched with the learned potential OrbMol-v2, and then with DFT. Each ion was relaxed in its likely spins, first in def2-SVP, from the neutral's structure, from forms that the potential proposed and, with up to 8 atoms, from stretched and bent ones. It's the lowest form that any start reached, even if its bonds changed. Other isomers weren't searched for, and may lie lower.", "energies": "Differences of single points on those structures, with all electrons and scalar relativity (X2C), in x2c-TZVPPall with diffuse s, p and d functions (on H, x2c-TZVPall with a diffuse s). Each electronic state is the lowest found in ωB97X-D3(BJ), and the other methods start from it. Open shells are unrestricted, and so is a singlet where that was found to lower it. The main method is ωB97M-V, whose VV10 term is added after convergence, and B2GP-PLYP is a double hybrid. Each species has the spin that is lowest in ωB97M-V, unless all three other functionals put another lower. PBE0, and r²SCAN more so, tend to spread a hole or an extra electron too widely, which makes such ions too stable. An anion counts only if it holds its electron, in ωB97M-V and at its own structure, since the energy of one that doesn't depends on the basis.", "CCSD(T)": "On BHandHLYP's determinant of the same state, in x2c-QZVPPall with diffuse s to f functions (on H, x2c-TZVPPall with diffuse s and p). The empty orbitals are cut to the natural ones with fillings over about 10⁻⁴, and MP2 adds the rest. The valence is correlated, with the outer core of groups 1 to 12 and the filled d shell of groups 13 and 14. It isn't extrapolated to a complete basis.", "shared_terms": "Every method's value includes the same spin–orbit shift, from two-component X2C with Boettger's screening, in a split-valence basis, with 30% exact and 70% non-collinear Slater exchange, whose spin part is scaled where a transition metal's spin would otherwise change. In tests that scaling itself lowered a state by up to 0.14 eV (2% of an ionisation energy), and which states had it isn't recorded. The shift can also miss much of a degenerate level's lowering, which matters most in small radicals of heavy metals. Adiabatic values and thresholds are for 0 K, with the same unscaled zero-point energies. Vertical ones have none. An affinity is positive where the anion lies below the neutral."}, "checks_against_measurements": ["On 24 measured vertical ionisation energies of transition metals' compounds (d⁰ and d¹⁰ halides and oxides, metallocenes and two carbonyls), ωB97M-V is off by a mean of 0.22 eV (2.3%), which passes the limit of 5% that was set beforehand, as do its trends. It had no case like this one, so this counts as unchecked.", "On 23 measured adiabatic ionisation energies of transition metals' compounds (small oxides, carbonyls, Cp compounds and three monofluorides), ωB97M-V is off by a mean of 0.22 eV (2.9%), which passes the limit of 5% that was set beforehand, as do its trends. Its mean signed error is -1.8%, and its largest is 0.68 eV. Its differences between related molecules are 16% off, and 37 of the 38 that are clearly not zero have the right sign. The other methods' mean errors are PBE0-D3(BJ) 2.4% on 23, r²SCAN-D4 2.7% on 23, B2GP-PLYP-D3(BJ) 7.1% on 23, CCSD(T) 1.7% on 14.", "On 36 measured adiabatic electron affinities of transition metals' compounds (mostly oxides and carbonyls, with only two halides), ωB97M-V is off by a mean of 0.20 eV (9.8%), which passes the limit of 12% that was set beforehand, as do its trends. Its mean signed error is -5.6%, and its largest is 0.82 eV. Its differences between related molecules are 32% off, and 71 of the 72 that are clearly not zero have the right sign. The other methods' mean errors are PBE0-D3(BJ) 9.5% on 36, r²SCAN-D4 10.7% on 36, B2GP-PLYP-D3(BJ) 18.5% on 36, CCSD(T) 4.9% on 30.", "On 14 measured vertical detachment energies (two thirds of them of metal halides' closed-shell anions), ωB97M-V is off by a mean of 0.13 eV (2.7%), but that is too few to judge. It gave no value for 1 more. Its mean signed error is -2.0%, and its largest is 0.22 eV. Its differences between related molecules are 17% off, and 5 of the 5 that are clearly not zero have the right sign. The other methods' mean errors are PBE0-D3(BJ) 11.1% on 14, r²SCAN-D4 15.0% on 14, B2GP-PLYP-D3(BJ) 5.4% on 14, CCSD(T) 1.2% on 14.", "On 16 measured thresholds of dissociative ionisation (of halomethanes, three hydrides and three carbonyls), ωB97M-V is off by a mean of 0.25 eV (2.1%), which passes the limit of 3% that was set beforehand, as do its trends. It had no case like this one, so this counts as unchecked.", "Vertical affinities and the other thresholds have no check of their own."], "check_of_the_search": "120 of these molecules, of up to 25 atoms, were drawn at random and calculated again from other starts, with twice the search. Of 63 main-group ones, 59 kept their ionisation energies and adiabatic affinity within 0.05 eV (about 0.5% of an ionisation energy), and in 1 a value changed by over 0.2 eV or only one search found the ion. Of 57 with a transition metal, 54 kept their ionisation energies and adiabatic affinity within 0.05 eV (about 0.5% of an ionisation energy), and in none a value changed by over 0.2 eV or only one search found the ion.", "check_in_a_second_code": "Psi4 1.11 repeated ωB97M-V's single points for 56 small molecules drawn at random, from its own first guess and with no search for the electronic state. Of 99 adiabatic ionisation energies and affinities, 88 agree within 0.02 eV (about 0.2% of an ionisation energy, or 1% of an affinity), and 9 differ by over 0.1 eV. In 8 of those Psi4's total energies are the higher, as they would be if it stopped in a higher state. The median difference is 0.3 meV. ", "doubts": ["One determinant may give only part of the spin–orbit lowering of the free Hf, so thresholds that produce it may be too high.", "One determinant may give only part of the spin–orbit lowering of the free Hf⁺, so thresholds that produce it may be too high.", "Some of these results are doubtful; see the notes after them."], "ionisation": {"vertical_ionisation_energy": {"eV": {"ωB97M-V": 8.03, "PBE0-D3(BJ)": 7.78, "r²SCAN-D4": 7.63, "B2GP-PLYP-D3(BJ)": 7.77, "CCSD(T)": 7.86}, "agreement": "They agree on its sign, and span 0.40 eV (5% of ωB97M-V's).", "of_which_eV": {"spin–orbit": 0.0}}, "adiabatic_ionisation_energy": {"eV": {"ωB97M-V": 7.98, "PBE0-D3(BJ)": 7.73, "r²SCAN-D4": 7.59, "B2GP-PLYP-D3(BJ)": 7.77, "CCSD(T)": 7.86}, "agreement": "They agree on its sign, and span 0.39 eV (5% of ωB97M-V's).", "of_which_eV": {"zero-point": 0.0, "spin–orbit": 0.0}}, "the_ion's_relaxation_from_the_neutral's_structure_in_ωB97M-V_eV": -0.04, "the_orbital_that_is_emptied_in_ωB97M-V": {"percent_on": {"Hf 6s": 85, "Hf 5d": 9, "beyond the free atoms' filled and partly filled shells": 4}, "rms_radius_Å": 1.9, "without_that_electron_it_is_a": "doublet"}}, "attachment": {"vertical_electron_affinity": {"eV": {"ωB97M-V": 0.46, "PBE0-D3(BJ)": 0.67, "r²SCAN-D4": 0.94, "B2GP-PLYP-D3(BJ)": 0.37, "CCSD(T)": 0.48}, "agreement": "They agree on its sign, and span 0.57 eV (124% of ωB97M-V's).", "of_which_eV": {"spin–orbit": 0.19}}, "adiabatic_electron_affinity": {"eV": {"ωB97M-V": 0.52, "PBE0-D3(BJ)": 0.7, "r²SCAN-D4": 0.99, "B2GP-PLYP-D3(BJ)": 0.46, "CCSD(T)": 0.58}, "agreement": "They agree on its sign, and span 0.53 eV (102% of ωB97M-V's).", "of_which_eV": {"zero-point": 0.01, "spin–orbit": 0.19}}, "anion's_vertical_detachment_energy": {"eV": {"ωB97M-V": 0.63, "PBE0-D3(BJ)": 0.82, "r²SCAN-D4": 1.09, "B2GP-PLYP-D3(BJ)": 0.52, "CCSD(T)": 0.63}, "agreement": "They agree on its sign, and span 0.57 eV (90% of ωB97M-V's).", "of_which_eV": {"spin–orbit": 0.2}}, "the_ion's_relaxation_from_the_neutral's_structure_in_ωB97M-V_eV": -0.06, "the_extra_electron's_orbital_in_the_relaxed_anion_in_ωB97M-V": {"percent_on": {"Hf 5d": 96}, "rms_radius_Å": 1.6, "without_that_electron_it_is_a": "singlet"}}, "breaking": {"a_threshold_is": "The least energy that an electron has to bring, for two parts at rest in their lowest forms. An ion can appear later than that, since no barrier or rate of breaking is calculated, and attachment happens only at the molecule's resonances, which aren't calculated either. A negative threshold means that the step gives out energy. To break a bond into neutrals or an ion pair, an electron usually has to excite the molecule first, which can take several eV more than the energy given. Only the breaks that are listed were calculated, and another, such as one within a ligand or the loss of H2 or HX, may need less.", "breaks": [{"parts": [{"species": "Hf", "name": "hafnium atom", "spins": {"Hf": "triplet", "Hf⁺": "doublet"}, "in_ωB97M-V_eV": {"adiabatic ionisation energy": 6.46}, "notes": ["No form of Hf⁻ was found that holds its electron and lies less than 1 eV above Hf, in ωB97X-D3(BJ) and without zero-point energy."]}, {"species": "O", "name": "oxygen atom", "spins": {"O": "triplet", "O⁺": "quartet", "O⁻": "doublet"}, "in_ωB97M-V_eV": {"adiabatic ionisation energy": 13.79, "adiabatic electron affinity": 1.47}}], "thresholds": [{"bond dissociation energy at 0 K": "HfO → Hf + O", "eV": {"ωB97M-V": 8.2, "PBE0-D3(BJ)": 8.16, "r²SCAN-D4": 8.23, "B2GP-PLYP-D3(BJ)": 8.48, "CCSD(T)": 8.44}, "agreement": "They agree on its sign, and span 0.32 eV (4% of ωB97M-V's).", "of_which_eV": {"zero-point": -0.06, "spin–orbit": -0.16}}, {"dissociative ionisation": "e⁻ + HfO → Hf⁺ + O + 2 e⁻", "eV": {"ωB97M-V": 14.66, "PBE0-D3(BJ)": 14.73, "r²SCAN-D4": 14.78, "B2GP-PLYP-D3(BJ)": 14.98, "CCSD(T)": 14.87}, "agreement": "They agree on its sign, and span 0.32 eV (2% of ωB97M-V's).", "of_which_eV": {"zero-point": -0.06, "spin–orbit": -0.34}, "dissociation_energy_of_HfO⁺_into_these_in_ωB97M-V_eV": 6.67}, {"dissociative ionisation": "e⁻ + HfO → Hf + O⁺ + 2 e⁻", "eV": {"ωB97M-V": 21.99, "PBE0-D3(BJ)": 21.99, "r²SCAN-D4": 21.92, "B2GP-PLYP-D3(BJ)": 22.13, "CCSD(T)": 21.94}, "agreement": "They agree on its sign, and span 0.21 eV (1% of ωB97M-V's).", "of_which_eV": {"zero-point": -0.06, "spin–orbit": -0.16}, "dissociation_energy_of_HfO⁺_into_these_in_ωB97M-V_eV": 14.01}, {"dissociative attachment": "e⁻ + HfO → Hf + O⁻", "eV": {"ωB97M-V": 6.73, "PBE0-D3(BJ)": 6.79, "r²SCAN-D4": 6.74, "B2GP-PLYP-D3(BJ)": 7.11, "CCSD(T)": 7.05}, "agreement": "They agree on its sign, and span 0.38 eV (6% of ωB97M-V's).", "of_which_eV": {"zero-point": -0.06, "spin–orbit": -0.16}, "dissociation_energy_of_HfO⁻_into_these_in_ωB97M-V_eV": 7.26}, {"ion pair": "e⁻ + HfO → Hf⁺ + O⁻ + e⁻", "eV": {"ωB97M-V": 13.19, "PBE0-D3(BJ)": 13.37, "r²SCAN-D4": 13.29, "B2GP-PLYP-D3(BJ)": 13.6, "CCSD(T)": 13.48}, "agreement": "They agree on its sign, and span 0.41 eV (3% of ωB97M-V's).", "of_which_eV": {"zero-point": -0.06, "spin–orbit": -0.34}}]}], "notes": ["In ωB97M-V the lowest dissociative ionisation here is e⁻ + HfO → Hf⁺ + O + 2 e⁻, at 14.66 eV. It's the lowest in the other methods too."]}, "structures": [{"species": "HfO", "spin": "singlet", "spins_relaxed": ["singlet", "triplet"], "starts_relaxed": {"by the learned potential": 18, "by DFT": 6}, "in_ωB97X-D3(BJ)": {"parts": [{"part": "Hf", "count": 1, "Hirshfeld_charge_e": 0.47}, {"part": "O", "count": 1, "distances_Å": {"Hf–O": 1.723}, "Hirshfeld_charge_e": -0.47}], "zero_point_energy_eV": 0.062, "harmonic_wavenumbers_cm⁻¹": "1007", "atoms_Å": "Hf 0.000 0.000 0.000; O 0.343 0.690 1.541"}}, {"species": "HfO⁺", "spin": "doublet", "⟨S²⟩_in_ωB97M-V": 0.75, "starts_relaxed": {"by DFT": 4}, "in_ωB97X-D3(BJ)": {"parts": [{"part": "Hf", "count": 1, "Hirshfeld_charge_e": 1.35, "Hirshfeld_spin": 0.99}, {"part": "O", "count": 1, "distances_Å": {"Hf–O": 1.689}, "Hirshfeld_charge_e": -0.35, "Hirshfeld_spin": 0.01}], "zero_point_energy_eV": 0.066, "harmonic_wavenumbers_cm⁻¹": "1069", "atoms_Å": "Hf 0.000 0.000 0.000; O 0.383 0.640 1.516"}}, {"species": "HfO⁻", "spin": "doublet", "⟨S²⟩_in_ωB97M-V": 0.76, "spins_relaxed": ["doublet", "quartet"], "starts_relaxed": {"by DFT": 5}, "in_ωB97X-D3(BJ)": {"parts": [{"part": "Hf", "count": 1, "Hirshfeld_charge_e": -0.38, "Hirshfeld_spin": 1.01}, {"part": "O", "count": 1, "distances_Å": {"Hf–O": 1.783}, "Hirshfeld_charge_e": -0.62, "Hirshfeld_spin": -0.01}], "zero_point_energy_eV": 0.054, "harmonic_wavenumbers_cm⁻¹": "872", "atoms_Å": "Hf 0.000 0.000 0.000; O 0.323 0.669 1.621"}}], "notes_on_the_results": {"doubts": ["The spin–orbit shift, which is only rough for a transition metal's ions, is 0.34 eV for e⁻ + HfO → Hf⁺ + O⁻ + e⁻ (and over 0.1 eV for the vertical electron affinity, the adiabatic electron affinity, the anion's vertical detachment energy and 4 more thresholds).", "In ωB97M-V, Hf⁺ is a mixture of spins (⟨S²⟩ is 0.91, against 0.75 for a pure doublet), and no energy is corrected for that."]}, "run_times": ["search over shapes, conformers and spins, with the learned potential OrbMol-v2 (2 atoms): 13 s on 4 vCPUs (AMD EPYC).", "ωB97X-D3(BJ) relaxations of a neutral species, with its vibrations, and its single points in four functionals and with spin–orbit coupling, and its ions at that structure, its Hartree–Fock orbitals and its dipole in small fields, in PySCF, 3 runs (1 to 2 atoms): 36 to 233 s each on 4 vCPUs (AMD EPYC).", "CCSD(T) in a quadruple-zeta basis, in PySCF, 8 runs (1 to 2 atoms): 5 to 152 s each on 4 vCPUs (AMD EPYC).", "ωB97X-D3(BJ) relaxations of a cation, with its vibrations, and its single points in four functionals and with spin–orbit coupling, in PySCF, 3 runs (1 to 2 atoms): 7 to 115 s each on 4 vCPUs (AMD EPYC).", "ωB97X-D3(BJ) relaxations of an anion, with its vibrations, and its single points in four functionals and with spin–orbit coupling, in PySCF, 2 runs (1 to 2 atoms): 10 to 221 s each on 4 vCPUs (AMD EPYC).", "ωB97X-D3(BJ) relaxations of an anion, in PySCF (1 atoms): 20 s on 4 vCPUs (AMD EPYC)."]}